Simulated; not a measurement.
{"fragment": "CH3CHNHCH3", "formula": "C3H8N", "face": "Ru(10-15)", "about": "Part of a network of reactions for the thermal atomic layer deposition of Ru on itself. The slab was cut from the crystal at rev-vdW-DF2's lattice (a = 2.711, c = 4.276 Å), and is 7.2 Å thick, with its lowest 50% of atoms held. It has narrow (0001) terraces, between steps of both close-packed sorts. In rev-vdW-DF2's tests of this slab with Cl, CO and an adatom, a finer k-mesh than the energies' moved an energy of adsorption by up to 0.01 eV (0.6%), a wider cell (where the site was the same) by 0.01 eV (0.6%), and more held layers by 0.13 eV (7.0%), where the percentages are of those energies' mean size.", "method": "Plane-wave PAW DFT. rev-vdW-DF2 made the structures and vibrations, from starts that learned potentials proposed, and r²SCAN+rVV10, optB88-vdW and RPBE are single points on those structures. optB88-vdW is close kin to rev-vdW-DF2, so their agreement shows little, and RPBE has no dispersion, so it binds large fragments too weakly. A star marks what is adsorbed. Each fragment is alone in its cell on a clean face, where a film that grows is crowded and rough. Energies are electronic, with no zero-point energy unless they say so. The slab is Ru80, with its lowest 40 atoms held, in a cell of 1.35 nm² by 25 Å, with a dipole correction. Its k-mesh is 2×2 shifted for structures and 3×3 for energies, which are extrapolated from a Gaussian smearing of 0.2 eV. Each energy had a search for lower electronic states. rev-vdW-DF2's also tested for a magnet, and the other methods have spin only where it found one. Free molecules and solids were relaxed in rev-vdW-DF2 too, in cells and meshes of their own, and each method has one cutoff for them and the slab. Atoms count as bonded within 1.22 times the sum of their covalent radii plus 0.1 Å, and hollows of different stacking aren't told apart. Wavenumbers are with the slab held still, so by the reduced mass the stretch of a bond to one of its atoms is too low, by up to about half where that atom is much the lighter.", "search": "The learned potential PET-MAD relaxed 112 starts, which were made by docking it at random sites. It then tried 64 changes to the lowest. Another learned potential relaxed 144 more starts. DFT relaxed 5 of the proposed structures.", "known_errors": ["Against 9 binding energies of H, O and small molecules on Ru, Rh and Ir, derived from measurements, the mean absolute error was 0.33 eV (29% of the mean size) in rev-vdW-DF2, 0.49 (43%) in r²SCAN+rVV10, 0.33 (29%) in optB88-vdW and 0.29 (25%) in RPBE. In rev-vdW-DF2, all of them were too strong. RPBE's error is mostly that of NH₃ and two alkanes, which it binds too weakly or not at all. In rev-vdW-DF2, 7 differences between them of over 0.2 eV (0.61 on average) were 25% off, and 100% had the right sign. So rev-vdW-DF2 missed our pass mark (0.2 eV and 25%, with differences under 50% off and 85% right in sign). Trends between faces are barely tested. No measured case had a halogen, a precursor or a large ligand, or was on Mo or a compound.", "A random 75 early fragments were searched again, about three times as hard and from another seed. In rev-vdW-DF2 that found a state over 0.1 eV lower (3% of a mean formation energy) in 6 of them, by at most 0.8 eV. The larger ones among them had had about 50 to 65 starts on PET-MAD, where later ones have 112."], "formation_energy_eV": {"reaction": "3 CH4(g) + NH3(g) → CH3CHNHCH3* + 3.5 H2(g)", "rev-vdW-DF2": 0.89, "r²SCAN+rVV10": 1.02, "optB88-vdW": 0.86, "RPBE": 2.39, "range": "1.53 eV, 119% of their mean size (0.16 eV without RPBE)", "signs": "agree"}, "in_rev-vdW-DF2": {"bonded": "C to 1 Ru; N to 1 Ru", "bonds_to_the_slab_Å": {"C5–Ru(s)": [2.12], "N7–Ru(s)": [2.15]}, "own_bonds_Å": {"C1–C5": 1.52, "C5–N7": 1.48, "N7–C9": 1.48}, "bader_charge_e": -0.09, "bader_charges_e": {"C1": 0.01, "C5": 0.11, "N7": -0.97, "C9": 0.3}, "work_function_eV": {"clean": 4.87, "with_it": 4.24}, "d_band_centre_of_the_bonded_atoms_when_clean_eV": -1.32, "largest_move_of_a_slab_atom_Å": 0.09, "wavenumbers_cm-1": "61 69 100 176 190 225 234 263 326 466 550 792 868 944 980 1029 1036 1060 1131 1173 1284 1347 1384 1398 1418 1420 1436 1443 2884 2915 2927 2955 3000 3005 3035 3256", "poses_and_their_eV_above_it_on_the_structures_mesh": [["C to 1 Ru; N to 1 Ru", 0.0], ["C to 1 Ru; N to 1 Ru", 0.04], ["C to 1 Ru; N to 1 Ru", 0.08], ["C to 2 Ru; N to 1 Ru", 0.33], ["C to 2 Ru; N to 1 Ru", 0.38]], "structure_Å": "C1 0.00 0.00 2.36; H2 0.13 1.09 2.42; H3 -0.88 -0.19 1.73; H4 -0.22 -0.37 3.38; C5 1.24 -0.66 1.79; H6 2.14 -0.45 2.40; N7 1.12 -2.13 1.70; H8 0.15 -2.36 1.43; C9 1.51 -2.89 2.91; H10 0.94 -2.54 3.78; H11 2.58 -2.75 3.09; H12 1.31 -3.96 2.74; Ru(s) 1.93 0.02 -0.10; Ru(s) 2.18 -2.61 -0.11"}, "run_times": ["a search for a fragment's poses with the learned potential PET-MAD (92 atoms): 459 s on 16 vCPUs (AMD EPYC).", "relaxations with a learned potential, and not DFT (92 atoms): 32 s on one shared H100.", "rev-vdW-DF2 relaxation of a slab, 6 runs (80 to 92 atoms): 45 to 609 s each on 16 vCPUs (AMD EPYC, Intel Xeon).", "rev-vdW-DF2 single point on a slab, with a search for lower electronic states, 3 runs (80 to 92 atoms): 31 to 433 s each on 16 vCPUs (AMD EPYC).", "r²SCAN+rVV10 single point on a slab, with a search for lower electronic states, 2 runs (80 to 92 atoms): 170 to 281 s each on 16 vCPUs (AMD EPYC).", "optB88-vdW single point on a slab, with a search for lower electronic states, 2 runs (80 to 92 atoms): 45 to 143 s each on 16 vCPUs (AMD EPYC, Intel Xeon).", "RPBE single point on a slab, with a search for lower electronic states, 2 runs (80 to 92 atoms): 39 to 67 s each on 16 vCPUs (AMD EPYC).", "rev-vdW-DF2 force constants of an adsorbate by finite differences in the DFT code, 2 runs (92 atoms): 1,739 to 3,942 s each on 16 vCPUs (Intel Xeon)."]}